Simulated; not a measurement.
{"formula": "Rh2Zn2Al7", "space_group": "C2/m", "property": "Bader charges", "method": {"name": "r²SCAN, with Bader's analysis of the density", "program": "our DFT code", "known_error": "In our tests on over 100 crystals, our DFT code's and VASP's mean charges of an element differed by 0.01 e in the median, and by about 0.3 e at most, in perchlorates, where our DFT code's match a calculation with all the electrons."}, "notes": ["Sites are numbered by element in the order of the structure's list, and are given only where an element's atoms differ by 0.05 e or more.", "A Bader charge is not an oxidation state: in a salt it's usually smaller, and in an alloy it also counts how the atoms share the space.", "Our own script averages the atoms' charges, and gives any maximum of the density on a bond between two like atoms of a non-metal or metalloid to those atoms.", "Electrons between the atoms, as in an electride, count as an atom's unless the density has a maximum there."], "structure": {"cell": {"a": 6.355, "b": 7.548, "c": 7.021, "beta": 104.11}, "sites": [["Rh", "4i", 0.3841, 0, 0.6654], ["Zn", "4g", 0, 0.3106, 0], ["Al", "2c", 0, 0, 0.5], ["Al", "4i", 0.1331, 0, 0.8904], ["Al", "8j", 0.2187, 0.3153, 0.6785]], "relaxed_in": "r²SCAN", "starting_structure": "a calculated one from the Alexandria database"}, "values": {"mean_charges_e": {"Rh": -3.84, "Zn": -0.59, "Al": 1.27}, "charges_of_unlike_sites_e": {"Al1": 1.14, "Al2": 0.93, "Al3": 1.47}, "mean_basin_volumes_Å3": {"Rh": 30.3, "Zn": 16.9, "Al": 9.9}}, "ground_state": {"method": "r²SCAN", "program": "our DFT code", "energy_above_hull_meV_per_atom": 57, "magnetic_order": "none"}, "run_times": {"this_property": ["Our DFT code, r²SCAN single point with Bader charges (11 atoms, 600 k-points): 38 s on 16 vCPUs (AMD EPYC)."]}}